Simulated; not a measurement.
{"formula": "Rb3CdFe2F9", "space_group": "C2", "property": "effective masses", "method": {"name": "r²SCAN+U without spin–orbit coupling or phonons, as the bare bands' conductivity masses, averaged over each edge's carriers at 300 K", "program": "The DFT code and BoltzTraP2 26.3.1"}, "notes": ["A carrier's mass is the harmonic mean over directions.", "The distance to the next band is the least at one k-point, among the states within 0.1 eV of the edge.", "The moments are held in their order, which a real crystal may have lost at 300 K. Another order, even of nearly the same energy, can halve or double a heavy mass.", "Values are capped at 50 mₑ. A heavier mass is only rough, and the interpolation's noise can make it far too light.", "These masses can depend strongly on the U, and with the same U two codes differed by a quarter in one of our tests. Real carriers in such a crystal may hop as small polarons, which are left out.", "Coordinates of k are in the reciprocal axes of the conventional cell.", "The remaining notes are on the crystal's structure and ground state.", "In our tests on five chlorides and bromides, the gap in r²SCAN with a U was up to 1.5 eV too narrow. We have tested no fluoride, whose gap may be several eV too narrow.", "r²SCAN+U can choose the wrong magnetic order, or give one to a crystal that really has none.", "With a U, an order of the d orbitals can distort a crystal far more than it really does."], "caution": "Some of these results are doubtful; see the notes after them.", "structure": {"cell": {"a": 10.463, "b": 5.99, "c": 7.364, "beta": 90.65}, "sites": [["Rb", "2a", 0, 0, 0], ["Rb", "4c", 0.1659, 0.4927, 0.3326], ["Cd", "2b", 0, 0.9913, 0.5], ["Fe", "4c", 0.1672, 0.496, 0.8417], ["F", "2a", 0, 0.5024, 0], ["F", "4c", 0.0867, 0.2482, 0.6758], ["F", "4c", 0.0889, 0.7293, 0.6772], ["F", "4c", 0.1701, 0.9913, 0.325], ["F", "4c", 0.2483, 0.26, 0.9997]], "relaxed_in": "r²SCAN+U (U = 2.5 eV on Fe)", "starting_structure": "a calculated one from the Alexandria database"}, "values": {"electron_mass_mₑ": 0.54, "electron_masses_by_direction_mₑ": {"at 11° from a": 0.52, "along b": 0.54, "at 11° from the normal to the ab plane": 0.56}, "electron_density_of_states_mass_mₑ": 0.53, "effective_density_of_conduction_states_at_300_K_per_cm3": 9.7e+18, "conduction_bottom_at": "Γ", "distance_to_the_next_conduction_band_of_its_spin_eV": 1.06, "hole_mass_mₑ": "over 50", "hole_masses_by_direction_mₑ": {"along a": "over 50", "along b": "over 50", "along c": "over 50"}, "hole_density_of_states_mass_mₑ": 37, "effective_density_of_valence_states_at_300_K_per_cm3": 5.6e+21, "valence_top_at": "zone-boundary point k = (0.5, 0.5, −0.5)", "distance_to_the_next_valence_band_of_its_spin_eV": 1.79}, "ground_state": {"method": "r²SCAN+U", "program": "dft", "energy_above_hull_meV_per_atom": 1, "magnetic_order": "antiferromagnetic"}, "notes_on_the_results": {"notes": ["Holes, whose edge lies at the zone-boundary point k = (0.5, 0.5, −0.5): 100 mₑ along a, 310 along b and 8000 along c, with a harmonic mean of 230. Their density-of-states mass, with all bands and valleys, is 36.7 mₑ. At the edge's own wavevector, the next band of its spin lies 1.81 eV lower. Among the states within 0.1 eV of the edge, that vertical distance falls to about 1.79 eV.", "The remaining notes are on the crystal's structure and ground state.", "The crystal's relaxation began in space group P-3m1 with 15 atoms in the primitive cell, and didn't keep that symmetry."], "on_the_method": {"known_error": "We have no test on magnets or on bands as narrow as its holes', whose masses depend strongly on the functional and the U, and whose real carriers often hop as small polarons."}}, "run_times": {"this_property": ["r²SCAN+U single point with band energies, 6 runs (15 atoms, 180 k-points, spin-polarised): from 54 s (bands at 1 k-point) to 3.5 min (bands at 320 k-points) on 16 vCPUs (Intel Xeon), summing to 13 min.", "BoltzTraP2, band interpolation and Boltzmann transport (15 atoms, 4 bands, 466 irreducible k-points): 9 s on 4 vCPUs (Intel Xeon).", "Together these used 3.4 vCPU-hours."]}}